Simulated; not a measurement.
{"series": "Wet etching by water, with 3 further water molecules: Si–OSiH₃, with OH or F on the centre", "what_changes": "the number of F groups on the centre", "about": "These values are gathered from the members' own records, and the series may have further members that aren't given here. A pair of members is compared in the methods that have both. The methods disagree on it if two put it in opposite orders, each by more than any stated margin, and it's otherwise too close to tell if one is within that margin. Signs are counted likewise. A percentage is null where the mean size is within the margin. Agreement between methods doesn't show that they're right.", "quantities": [{"quantity": "the free-energy barrier at 25 °C, in kJ/mol, as the largest rise from the separate reactants, their complex or an intermediate", "methods_and_checks": ["Each cluster is a free molecule, whose name gives the bond that breaks after a dash, or as atoms 1 and 2 of its SMILES, and one step's rate isn't a film's etch rate. The functionals' values are def2-TZVPD single points by PySCF 2.15.1, in SMD water unless another continuum is named, on B3LYP-D4's structures, which a learned potential proposed, and with B3LYP-D4's vibrations. Any CCSD(T) is Psi4 1.11's DLPNO, with MP2's correction to the basis limit and ωB97M-V's solvation. The separate reactants are the cluster alone, and the etchant with its waters, each at 1 mol/L but for water, which is pure. Every method's barrier is along the path whose top is the lowest found by ωB97M-V, though it may start from a minimum beside that path, and every method's highest free energy is on that same path, which needn't be the lowest by the other methods. These calculations missed their check against measurements. ωB97M-V's barriers are 13 kJ/mol (17%) off on average for molecules in water, and order 49 of 53 clearly different pairs rightly, but its differences are about as far off as the measured ones are large. Against films' etch rates it's 27 kJ/mol (30%) off for Si, Ge and their compounds, and 44 (54%) too low for metals' oxides. It orders only 24 of 35 clear pairs of films rightly, and wrongly makes nitride faster than silica in dilute HF, and Ge slower than Si in H₂O₂."], "members": [{"member": "Si(OH)₃–OSiH₃", "note": "Associative.", "ωB97M-V": 85.5, "PBE0-D3(BJ)": 79.7, "r²SCAN-D4": 72.7, "LC-ωPBE-D3(BJ)": 84.4, "CCSD(T)": 95.3, "ωB97M-V in C-PCM": 92.6}, {"member": "Si(OH)₂F–OSiH₃", "note": "Associative.", "ωB97M-V": 51.7, "PBE0-D3(BJ)": 53.8, "r²SCAN-D4": 48.6, "LC-ωPBE-D3(BJ)": 54.8, "CCSD(T)": 61.4, "ωB97M-V in C-PCM": 55.2}, {"member": "Si(OH)F₂–OSiH₃", "note": "Associative.", "ωB97M-V": 41.1, "PBE0-D3(BJ)": 44.3, "r²SCAN-D4": 37.7, "CCSD(T)": 50.2, "ωB97M-V in C-PCM": 45.1}, {"member": "SiF₃–OSiH₃", "note": "Associative.", "ωB97M-V": 28.0, "PBE0-D3(BJ)": 31.8, "r²SCAN-D4": 28.0, "LC-ωPBE-D3(BJ)": 32.1, "CCSD(T)": 35.7, "ωB97M-V in C-PCM": 34.5}]}, {"quantity": "the path's highest free energy above the separate reactants at 25 °C, in kJ/mol", "methods_and_checks": ["Each cluster is a free molecule, whose name gives the bond that breaks after a dash, or as atoms 1 and 2 of its SMILES, and one step's rate isn't a film's etch rate. The functionals' values are def2-TZVPD single points by PySCF 2.15.1, in SMD water unless another continuum is named, on B3LYP-D4's structures, which a learned potential proposed, and with B3LYP-D4's vibrations. Any CCSD(T) is Psi4 1.11's DLPNO, with MP2's correction to the basis limit and ωB97M-V's solvation. The separate reactants are the cluster alone, and the etchant with its waters, each at 1 mol/L but for water, which is pure. Every method's barrier is along the path whose top is the lowest found by ωB97M-V, though it may start from a minimum beside that path, and every method's highest free energy is on that same path, which needn't be the lowest by the other methods. These calculations missed their check against measurements. ωB97M-V's barriers are 13 kJ/mol (17%) off on average for molecules in water, and order 49 of 53 clearly different pairs rightly, but its differences are about as far off as the measured ones are large. Against films' etch rates it's 27 kJ/mol (30%) off for Si, Ge and their compounds, and 44 (54%) too low for metals' oxides. It orders only 24 of 35 clear pairs of films rightly, and wrongly makes nitride faster than silica in dilute HF, and Ge slower than Si in H₂O₂."], "members": [{"member": "Si(OH)₃–OSiH₃", "ωB97M-V": 85.5, "PBE0-D3(BJ)": 79.7, "r²SCAN-D4": 72.7, "LC-ωPBE-D3(BJ)": 84.4, "CCSD(T)": 95.3, "ωB97M-V in C-PCM": 92.6}, {"member": "Si(OH)₂F–OSiH₃", "ωB97M-V": 51.7, "PBE0-D3(BJ)": 53.8, "r²SCAN-D4": 48.6, "LC-ωPBE-D3(BJ)": 54.8, "CCSD(T)": 61.4, "ωB97M-V in C-PCM": 55.2}, {"member": "Si(OH)F₂–OSiH₃", "ωB97M-V": 41.1, "PBE0-D3(BJ)": 44.3, "r²SCAN-D4": 37.7, "CCSD(T)": 50.2, "ωB97M-V in C-PCM": 45.1}, {"member": "SiF₃–OSiH₃", "ωB97M-V": 28.0, "PBE0-D3(BJ)": 31.8, "r²SCAN-D4": 25.6, "LC-ωPBE-D3(BJ)": 32.1, "CCSD(T)": 35.7, "ωB97M-V in C-PCM": 34.5}]}, {"quantity": "the free energy of the whole reaction with the neutral reagent, between separate molecules with no explicit water at 25 °C, in kJ/mol", "methods_and_checks": ["Each cluster is a free molecule, whose name gives the bond that breaks after a dash, or as atoms 1 and 2 of its SMILES, and one step's rate isn't a film's etch rate. The functionals' values are def2-TZVPD single points by PySCF 2.15.1, in SMD water unless another continuum is named, on B3LYP-D4's structures, which a learned potential proposed, and with B3LYP-D4's vibrations. Any CCSD(T) is Psi4 1.11's DLPNO, with MP2's correction to the basis limit and ωB97M-V's solvation. The separate reactants are the cluster alone, and the etchant with its waters, each at 1 mol/L but for water, which is pure.", "Against eight measured equilibria, ωB97M-V's net reactions are 28 kJ/mol (109%) too favourable for the four in which HF replaces a borate's OH, and 6 (47%) off on average for the rest."], "members": [{"member": "Si(OH)₃–OSiH₃", "ωB97M-V": 4.7, "PBE0-D3(BJ)": 5.0, "r²SCAN-D4": 3.9, "LC-ωPBE-D3(BJ)": 6.6, "CCSD(T)": 7.1, "ωB97M-V in C-PCM": 5.4}, {"member": "Si(OH)₂F–OSiH₃", "ωB97M-V": 3.5, "PBE0-D3(BJ)": 3.8, "r²SCAN-D4": 2.5, "LC-ωPBE-D3(BJ)": 5.3, "CCSD(T)": 6.0, "ωB97M-V in C-PCM": 4.3}, {"member": "Si(OH)F₂–OSiH₃", "ωB97M-V": 1.2, "PBE0-D3(BJ)": 1.5, "r²SCAN-D4": 0.1, "LC-ωPBE-D3(BJ)": 3.1, "CCSD(T)": 3.9, "ωB97M-V in C-PCM": 1.9}, {"member": "SiF₃–OSiH₃", "ωB97M-V": 1.5, "PBE0-D3(BJ)": 1.7, "r²SCAN-D4": 0.1, "LC-ωPBE-D3(BJ)": 3.7, "CCSD(T)": 4.0, "ωB97M-V in C-PCM": 2.2}], "agreement": {"margin": 4.0, "all methods": {"on_each_member's_sign": {"agree": 0, "disagree": 0, "too_close_to_tell": 4}, "on_each_pair's_order": {"agree": 0, "disagree": 0, "too_close_to_tell": 6}}, "PBE0-D3(BJ) against ωB97M-V": {"on_each_member's_sign": {"agree": 1, "disagree": 0, "too_close_to_tell": 3}, "on_each_pair's_order": {"agree": 0, "disagree": 0, "too_close_to_tell": 6}, "mean_difference": 0.275, "mean_absolute_difference_as_percent_of_the_mean_size": null, "mean_absolute_difference_in_changes_between_members_as_percent_of_their_mean_size": null}, "r²SCAN-D4 against ωB97M-V": {"on_each_member's_sign": {"agree": 0, "disagree": 0, "too_close_to_tell": 4}, "on_each_pair's_order": {"agree": 0, "disagree": 0, "too_close_to_tell": 6}, "mean_difference": -1.07, "mean_absolute_difference_as_percent_of_the_mean_size": null, "mean_absolute_difference_in_changes_between_members_as_percent_of_their_mean_size": null}, "LC-ωPBE-D3(BJ) against ωB97M-V": {"on_each_member's_sign": {"agree": 1, "disagree": 0, "too_close_to_tell": 3}, "on_each_pair's_order": {"agree": 0, "disagree": 0, "too_close_to_tell": 6}, "mean_difference": 1.95, "mean_absolute_difference_as_percent_of_the_mean_size": null, "mean_absolute_difference_in_changes_between_members_as_percent_of_their_mean_size": null}, "CCSD(T) against ωB97M-V": {"on_each_member's_sign": {"agree": 1, "disagree": 0, "too_close_to_tell": 3}, "on_each_pair's_order": {"agree": 0, "disagree": 0, "too_close_to_tell": 6}, "mean_difference": 2.52, "mean_absolute_difference_as_percent_of_the_mean_size": null, "mean_absolute_difference_in_changes_between_members_as_percent_of_their_mean_size": null}, "ωB97M-V in C-PCM against ωB97M-V": {"on_each_member's_sign": {"agree": 1, "disagree": 0, "too_close_to_tell": 3}, "on_each_pair's_order": {"agree": 0, "disagree": 0, "too_close_to_tell": 6}, "mean_difference": 0.725, "mean_absolute_difference_as_percent_of_the_mean_size": null, "mean_absolute_difference_in_changes_between_members_as_percent_of_their_mean_size": null}}}]}